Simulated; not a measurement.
{"fragment": "Al(CH3)3Cl", "formula": "AlC3H9Cl", "face": "CoAl(110)", "about": "Part of a network of reactions for the thermal atomic layer deposition of CoAl on itself. The slab was cut from the crystal at rev-vdW-DF2's lattice (a = 2.839 Å), and is 6.2 Å thick, with its lowest 50% of atoms held and Al and Co outermost. It's the face that NiAl and RhAl have lowest in rev-vdW-DF2, and its surface energy is 5% above that of CoAl's own lowest, (210), at the middle of the film's range of chemical potentials. In rev-vdW-DF2's tests of this slab with Cl, CO and an adatom, a finer k-mesh than the energies' moved an energy of adsorption by up to 0.02 eV (0.8%), a wider cell (where the site was the same) by 0.006 eV (0.3%), and more held layers by 0.04 eV (1.9%), where the percentages are of those energies' mean size. The clean slab has no moment in rev-vdW-DF2, but r²SCAN+rVV10 has a magnetic state that is 41 meV an atom lower, which isn't used.", "method": "Plane-wave PAW DFT. rev-vdW-DF2 made the structures and vibrations, from starts that learned potentials proposed, and r²SCAN+rVV10, optB88-vdW and RPBE are single points on those structures. optB88-vdW is close kin to rev-vdW-DF2, so their agreement shows little, and RPBE has no dispersion, so it binds large fragments too weakly. A star marks what is adsorbed. Each fragment is alone in its cell on a clean face, where a film that grows is crowded and rough. Energies are electronic, with no zero-point energy unless they say so. The slab is Al32Co32, with its lowest 32 atoms held, in a cell of 0.91 nm² by 25 Å, with a dipole correction. Its k-mesh is 2×2 shifted for structures and 3×3 shifted for energies, which are extrapolated from a Gaussian smearing of 0.2 eV. Each energy had a search for lower electronic states. rev-vdW-DF2's also tested for a magnet, and the other methods have spin only where it found one. Free molecules and solids were relaxed in rev-vdW-DF2 too, in cells and meshes of their own, and each method has one cutoff for them and the slab. Atoms count as bonded within 1.22 times the sum of their covalent radii plus 0.1 Å, and hollows of different stacking aren't told apart. Wavenumbers are with the slab held still, so by the reduced mass the stretch of a bond to one of its atoms is too low, by up to about half where that atom is much the lighter.", "search": "The learned potential PET-MAD relaxed 64 starts, which were made by docking it at random sites. It then tried 32 changes to the lowest. Another learned potential relaxed 96 more starts. DFT relaxed 6 of the proposed structures.", "known_errors": ["Against 9 binding energies of H, O and small molecules on Ru, Rh and Ir, derived from measurements, the mean absolute error was 0.33 eV (29% of the mean size) in rev-vdW-DF2, 0.49 (43%) in r²SCAN+rVV10, 0.33 (29%) in optB88-vdW and 0.29 (25%) in RPBE. In rev-vdW-DF2, all of them were too strong. RPBE's error is mostly that of NH₃ and two alkanes, which it binds too weakly or not at all. In rev-vdW-DF2, 7 differences between them of over 0.2 eV (0.61 on average) were 25% off, and 100% had the right sign. So rev-vdW-DF2 missed our pass mark (0.2 eV and 25%, with differences under 50% off and 85% right in sign). Trends between faces are barely tested. No measured case had a halogen, a precursor or a large ligand, or was on Mo or a compound.", "In all 26 whole reactions that were checked against tabulated enthalpies (of metal halides, carbonyls and RuO₄), all four methods put the way from the gaseous precursor to the film too far uphill, by a mean 1.6 to 1.9 eV a molecule (47% to 57% of the mean size). Their spread doesn't show this error, and how it's shared among the steps is unknown.", "A random 75 early fragments were searched again, about three times as hard and from another seed. In rev-vdW-DF2 that found a state over 0.1 eV lower (3% of a mean formation energy) in 6 of them, by at most 0.8 eV. The larger ones among them had had about 50 to 65 starts on PET-MAD, where later ones have 112."], "first_starts_that_became_something_else_on_PET-MAD": {"Al(CH3)2* + CH3* + Cl*": 12, "Al(CH3)3* + Cl*": 10, "Al(CH3)2Cl* + CH3*": 9, "Al(CH3)Cl* + 2 CH3*": 8}, "formation_energy_eV": {"reaction": "Al(solid) + 3 CH4(g) + HCl(g) → Al(CH3)3Cl* + 2 H2(g)", "rev-vdW-DF2": -0.17, "r²SCAN+rVV10": -0.29, "optB88-vdW": -0.44, "RPBE": 1.2, "range": "1.64 eV, 312% of their mean size (0.27 eV without RPBE)", "signs": "differ, but only by RPBE's"}, "in_rev-vdW-DF2": {"bonded": "H to 1 Co; Cl to 1 Co", "bonds_to_the_slab_Å": {"H4–Co(s)": [1.75], "Cl14–Co(s)": [2.33]}, "own_bonds_Å": {"Al1–C2": 2.06, "C2–H4": 1.14, "Al1–C6": 1.97, "Al1–C10": 1.96, "Al1–Cl14": 2.4}, "bader_charge_e": -0.54, "bader_charges_e": {"Al1": 2.28, "C2": -0.64, "C6": -0.71, "C10": -0.7, "Cl14": -0.71}, "work_function_eV": {"clean": 5.0, "with_it": 5.16}, "d_band_centre_of_the_bonded_atoms_when_clean_eV": -0.72, "largest_move_of_a_slab_atom_Å": 0.13, "wavenumbers_cm-1": "24 34 48 67 85 89 100 112 132 141 178 210 235 250 257 464 559 575 595 647 666 697 749 814 1069 1170 1175 1185 1390 1391 1400 1402 1405 2474 2905 2926 2967 2988 2998 3006 3006 3084", "structure_Å": "Al1 0.00 0.00 3.65; C2 -1.37 -0.80 2.33; H3 -2.26 -0.16 2.36; H4 -0.58 -0.57 1.54; H5 -1.58 -1.86 2.52; C6 1.63 -1.10 3.74; H7 2.46 -0.54 4.20; H8 1.46 -2.00 4.36; H9 1.99 -1.46 2.76; C10 -0.81 0.90 5.20; H11 -0.06 1.51 5.74; H12 -1.63 1.57 4.90; H13 -1.22 0.17 5.91; Cl14 0.61 1.83 2.22; Co(s) -1.15 -0.86 -0.09; Co(s) 0.54 1.52 -0.08"}, "doubts": ["Some of these results are doubtful; see the notes after them."], "notes_on_the_results": {"doubts": ["In DFT 2 of its 6 starts didn't stay whole, and the lowest of those became Al(CH3)2* + CH3* + Cl*, so this minimum may be a high and short-lived one, whose energy is no guide to how strongly the face binds it."]}, "run_times": ["a search for a fragment's poses with the learned potential PET-MAD (78 atoms): 296 s on 16 vCPUs (AMD EPYC).", "relaxations with a learned potential, and not DFT (78 atoms): 22 s on one shared H100.", "rev-vdW-DF2 relaxation of a slab, 7 runs (64 to 78 atoms): 17 to 272 s each on 16 vCPUs (AMD EPYC, Intel Xeon).", "rev-vdW-DF2 single point on a slab, with a search for lower electronic states, 3 runs (64 to 78 atoms): 11 to 502 s each on 16 vCPUs (AMD EPYC).", "r²SCAN+rVV10 single point on a slab, with a search for lower electronic states, 2 runs (64 to 78 atoms): 66 to 153 s each on 16 vCPUs (AMD EPYC).", "optB88-vdW single point on a slab, with a search for lower electronic states, 2 runs (64 to 78 atoms): 23 to 57 s each on 16 vCPUs (AMD EPYC).", "RPBE single point on a slab, with a search for lower electronic states, 2 runs (64 to 78 atoms): 18 to 36 s each on 16 vCPUs (AMD EPYC).", "rev-vdW-DF2 force constants of an adsorbate by finite differences in the DFT code, 3 runs (78 atoms): 248 to 423 s each on 16 vCPUs (AMD EPYC, Intel Xeon)."]}